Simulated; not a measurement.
{"formula": "BaPdH4", "space_group": "Cmcm", "property": "Bader charges", "method": {"name": "r²SCAN, with Bader's analysis of the density", "program": "our DFT code", "known_error": "In our tests on over 100 crystals, our DFT code's and VASP's mean charges of an element differed by 0.01 e in the median, and by about 0.3 e at most, in perchlorates, where our DFT code's match a calculation with all the electrons."}, "notes": ["Sites are numbered by element in the order of the structure's list, and are given only where an element's atoms differ by 0.05 e or more.", "A Bader charge is not an oxidation state: in a salt it's usually smaller, and in an alloy it also counts how the atoms share the space.", "Our own script averages the atoms' charges, and gives any maximum of the density on a bond between two like atoms of a non-metal or metalloid to those atoms.", "Electrons between the atoms, as in an electride, count as an atom's unless the density has a maximum there."], "values": {"mean_charges_e": {"Ba": 1.44, "Pd": 0.01, "H": -0.36}, "charges_of_unlike_sites_e": {"H1": -0.29, "H2": -0.32, "H3": -0.41}, "mean_basin_volumes_Å3": {"Ba": 24.8, "Pd": 19.1, "H": 7.5}}, "structure": {"cell": {"a": 3.989, "b": 13.252, "c": 5.598}, "sites": [["Ba", "4c", 0, 0.367, 0.25], ["Pd", "4c", 0, 0.0896, 0.25], ["H", "4a", 0, 0, 0], ["H", "4c", 0, 0.5854, 0.25], ["H", "8f", 0, 0.1807, 0.0367]], "relaxed_in": "r²SCAN", "starting_structure": "a calculated one, made by putting other elements into a structure from the Materials Project or the Crystallography Open Database and relaxing it with the learned potential PET-OMat"}, "ground_state": {"method": "r²SCAN", "program": "our DFT code", "energy_above_hull_meV_per_atom": 44, "magnetic_order": "none"}, "run_times": {"this_property": ["Our DFT code, r²SCAN single point with Bader charges (12 atoms, 648 k-points): 7 s on 16 vCPUs (Intel Xeon)."]}}